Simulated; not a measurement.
{"formula": "Rb6BaI8", "space_group": "Fm-3m", "property": "effective masses", "method": {"name": "r²SCAN+rVV10 without spin–orbit coupling or phonons, as the bare bands' conductivity masses, averaged over each edge's carriers at 300 K", "program": "The DFT code and BoltzTraP2 26.3.1", "known_error": "We have no test on bands as narrow as its holes', whose masses depend strongly on the functional, and whose real carriers often hop as small polarons, while in our tests the electrons' masses of 12 semiconductors were 8% off HSE06's."}, "notes": ["The distance to the next band is the least at one k-point, among the states within 0.1 eV of the edge.", "Spin–orbit coupling on its heavy atoms can change the masses markedly.", "Spin–orbit coupling splits a degenerate valence top, and in our tests on nine cubic crystals made the holes' density-of-states mass 1.8 times lighter.", "The remaining notes are on the crystal's structure and ground state.", "The gap of a halide in r²SCAN+rVV10 is typically 25 to 35% too narrow, by our tests.", "With spin–orbit coupling a gap in r²SCAN+rVV10 is usually too narrow, so it needn't be nearer the real one than the gap without."], "structure": {"cell": {"a": 14.595}, "sites": [["Rb", "24d", 0, 0.25, 0.25], ["Ba", "4a", 0, 0, 0], ["I", "8c", 0.25, 0.25, 0.25], ["I", "24e", 0.2358, 0, 0]], "relaxed_in": "r²SCAN+rVV10", "starting_structure": "a calculated one from the Alexandria database"}, "values": {"electron_mass_mₑ": 0.36, "electron_density_of_states_mass_mₑ": 0.35, "effective_density_of_conduction_states_at_300_K_per_cm3": 5.2e+18, "conduction_bottom_at": "Γ", "distance_to_the_next_conduction_band_eV": 0.24, "hole_mass_mₑ": 4.3, "hole_density_of_states_mass_mₑ": 6.8, "effective_density_of_valence_states_at_300_K_per_cm3": 4.5e+20, "valence_top_at": "Γ", "distance_to_the_next_valence_band_eV": 0.0}, "ground_state": {"method": "r²SCAN+rVV10", "program": "dft", "energy_above_hull_meV_per_atom": 27, "magnetic_order": "none"}, "notes_on_the_results": {"notes": ["Three bands meet at the valence top, to within 5 meV."]}, "run_times": {"this_property": ["r²SCAN+rVV10 single point with band energies (15 atoms, 16 k-points, bands at 8 k-points): 19 s on 4 vCPUs (Intel Xeon).", "r²SCAN+rVV10 single point with band energies, 5 runs (15 atoms, 16 k-points): from 15 s (bands at 14 k-points) to 2.0 min (bands at 320 k-points) on 16 vCPUs (Intel Xeon), summing to 4.5 min.", "BoltzTraP2, band interpolation and Boltzmann transport (15 atoms, 19 bands, 92 irreducible k-points): 7 s on 4 vCPUs (AMD EPYC).", "Together these used 75 vCPU-minutes."]}}